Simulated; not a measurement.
{"formula": "Hg7CdH12", "space_group": "P-1", "property": "relaxed structure and formation energy", "method": {"name": "r²SCAN", "program": "our DFT code", "known_error": "On compounds other than oxides and halides in our tests, it missed measured formation enthalpies by 0.06 eV per atom and volumes by 1.6% on average. Its competing phases and elements may have used any of our builds. Put on one zero, their energies agreed within 0.13 meV per atom in nine of ten, but about one magnetic run in fifty ended in another state."}, "notes": ["The values with spin–orbit coupling rest on a further run, with no atom moved. All the others leave it out. In our tests on six compounds, our DFT code and VASP differed by 0.01 eV per atom on average in the coupling's effect on the formation energy.", "The hull is built from a list of measured and predicted phases of these elements, in the same method. Most of those were relaxed by a learned potential and then loosely by DFT, which in a few left the potential's cell as it was.", "The formation energy leaves out zero-point energy, which matters with so much hydrogen.", "A label such as Hg1 counts that element's sites, in the structure's order.", "The formation energy is relative to solid Hg, hcp Cd and H₂ molecules.", "Our list of phases has no other structure of this formula, so none was compared."], "caution": "Some of these results are doubtful; see the notes after them.", "structure": {"cell": {"a": 6.438, "b": 7.749, "c": 8.183, "alpha": 62.75, "beta": 91.19, "gamma": 79.06}, "sites": [["Hg", "1a", 0, 0, 0], ["Hg", "2i", 0.2221, 0.308, 0.1033], ["Hg", "2i", 0.3861, 0.5959, 0.2178], ["Hg", "2i", 0.4705, 0.1707, 0.5674], ["Cd", "1d", 0.5, 0, 0], ["H", "2i", 0.0307, 0.1535, 0.5352], ["H", "2i", 0.0613, 0.4583, 0.6942], ["H", "2i", 0.0588, 0.8647, 0.4069], ["H", "2i", 0.1458, 0.4553, 0.6338], ["H", "2i", 0.1923, 0.7585, 0.7892], ["H", "2i", 0.2838, 0.7821, 0.7341]], "relaxed_in": "r²SCAN", "before_relaxation": {"source": "a calculated one from the Alexandria database", "space_group": "P-1", "cell": {"a": 6.439, "b": 8.249, "c": 8.353, "alpha": 60.44, "beta": 88.14, "gamma": 74.62}, "sites": [["Hg", "1a", 0, 0, 0], ["Hg", "2i", 0.2292, 0.3199, 0.1069], ["Hg", "2i", 0.4042, 0.5931, 0.2226], ["Hg", "2i", 0.4765, 0.1633, 0.5677], ["Cd", "1d", 0.5, 0, 0], ["H", "2i", 0.0309, 0.1802, 0.5266], ["H", "2i", 0.032, 0.4364, 0.6773], ["H", "2i", 0.0701, 0.8509, 0.4417], ["H", "2i", 0.144, 0.4488, 0.6603], ["H", "2i", 0.1765, 0.7746, 0.7852], ["H", "2i", 0.2753, 0.8051, 0.7442]]}}, "values": {"formation_energy_eV_per_atom": 0.07, "energy_above_hull_meV_per_atom": 70, "cohesive_energy_eV_per_atom": 1.55, "band_gap_eV": 0.0, "states_at_fermi_level_per_eV_per_atom": 0.017, "unenhanced_sommerfeld_coefficient_mJ_per_K2_per_mol_of_atoms": 0.04, "density_g_per_cm3": 7.18, "volume_Å3_per_atom": 17.68, "magnetic_order": "none", "formation_energy_with_spin_orbit_eV_per_atom": 0.085, "band_gap_with_spin_orbit_eV": 0.0, "states_at_fermi_level_with_spin_orbit_per_eV_per_atom": 0.02, "dimensions_of_bonding": 3, "is_polar": false, "nearest_neighbours_Å": {"H–H": 0.75, "Hg–H": 2.87, "Hg–Cd": 3.06}, "neighbours": {"Hg1": "8 H at 2.99 to 3.45 Å, 2 Cd at 3.22 Å and 4 Hg (2 at 3.30 and 2 at 3.40 Å)", "Hg2": "5 H at 2.89 to 3.31 Å, 3 Hg (1 at 3.12, 1 at 3.40 and 1 at 3.44 Å) and 1 Cd at 3.15 Å", "Hg3": "9 H at 3.04 to 3.55 Å, 1 Cd at 3.06 Å and 4 Hg at 3.12 to 3.30 Å", "Hg4": "5 H at 2.87 to 3.17 Å, 1 Cd at 3.15 Å and 3 Hg (1 at 3.16 and 2 at 3.27 Å)", "Cd": "8 Hg (2 at 3.06, 4 at 3.15 and 2 at 3.22 Å)", "H1": "1 H at 0.75 Å and 1 Hg at 2.87 Å", "H2, H4, H5 and H6": "1 H at 0.75 Å and 4 Hg at 2.88 to 3.55 Å", "H3": "1 H at 0.75 Å and 5 Hg (2 at 2.99 and 3 at 3.47 to 3.57 Å)"}, "lowest_mixture_of_other_formulas": [{"formula": "H2", "share_of_atoms": 0.6}, {"formula": "Hg", "share_of_atoms": 0.325}, {"formula": "HgCd2", "space_group": "I4/mmm", "share_of_atoms": 0.075, "formation_energy_eV_per_atom": -0.003, "structure_is_from": "the Materials Project"}], "energy_above_that_mixture_meV_per_atom": 70}, "notes_on_the_results": {"notes": ["DFT reaches this structure both by itself and after a learned potential has taken the relaxation's first steps. No distortion of lower symmetry was looked for, except any that an order of spins or orbitals brings, so the crystal may be unstable against one.", "The states at the Fermi level are averaged over about 0.1 eV. The mesh of k-points doesn't resolve so few, so they and the Sommerfeld coefficient are only rough.", "Through its 5 to 9 H, each Hg shares faces with 0 to 4 Hg, edges with 3 to 5 Hg, and corners with 2 to 8 Hg. That count leaves out Cd.", "No lower state came from starting with parallel spins.", "It has no gap, as the valence and conduction bands overlap, by at least 0.29 eV.", "With spin–orbit coupling it has no gap, as the valence and conduction bands overlap by at least 0.23 eV. Without it there is none, as they overlap by at least 0.29 eV. The two overlaps come from different k-points, so a change in them needn't all be the coupling's."]}, "run_times": {"relaxation_and_ground_state": ["The learned potential PET-MAD, first guess at the structure, which DFT may not use (20 atoms): 13 s on 4 vCPUs (Intel Xeon).", "Our DFT code, r²SCAN single point, 7 runs (20 atoms): from 5 s (36 k-points, spin-polarised) to 32 s (144 k-points) on 16 vCPUs, summing to 2.1 min.", "Our DFT code, r²SCAN relaxation, 4 runs (20 atoms): from 10 s (36 k-points, 2 steps) to 1.8 min (288 k-points, 6 steps) on 16 vCPUs, summing to 2.6 min.", "Our DFT code, r²SCAN single point with band energies, 3 runs (20 atoms, 140 k-points): from 21 s (bands at 51 k-points) to 36 s (bands at 314 k-points) on 16 vCPUs (Intel Xeon), summing to 79 s.", "Our DFT code, r²SCAN single point with density of states (20 atoms, 60 k-points, 480-point k-mesh for the density of states): 41 s on 16 vCPUs (Intel Xeon).", "Our DFT code, r²SCAN+SOC single point with density of states (20 atoms, 60 k-points, 480-point k-mesh for the density of states): 10 min on 16 vCPUs (Intel Xeon).", "Our DFT code, r²SCAN+SOC single point with band energies (20 atoms, 60 k-points, bands at 14 k-points): 35 s on 16 vCPUs (Intel Xeon).", "Together these used 4.7 vCPU-hours."]}}